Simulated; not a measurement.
{"formula": "CsRb2Pb2Br7", "space_group": "C2/m", "property": "refractive index and optical absorption", "method": {"name": "r²SCAN with spin–orbit coupling, by independent particles, with the shift that would give HSE06's gap without the coupling, and without excitons, local fields or phonons", "program": "dft", "known_error": "In our tests it missed 15 measured gaps of compounds of Tl, Pb or Bi by 0.4 eV on average, mostly too low, and eight refractive indices were 4% too high."}, "notes": ["Each transition is smeared by 0.1 eV, which limits how well an onset is placed.", "If this is a halide perovskite, its gap with the coupling is far too narrow: in our tests by 0.5 eV with germanium, and in static cubic cells by 1.1 to 2.1 with tin and 1.5 with lead.", "The remaining notes are on the crystal's structure and ground state.", "Without spin–orbit coupling, the gap in r²SCAN+rVV10 of a halide of Tl or Pb is typically about 10% too narrow.", "With spin–orbit coupling a gap in r²SCAN+rVV10 is usually too narrow, so it needn't be nearer the real one than the gap without."], "caution": "Some of these results are doubtful; see the notes after them.", "structure": {"cell": {"a": 8.324, "b": 8.286, "c": 14.802, "beta": 105.02}, "sites": [["Cs", "2a", 0, 0, 0], ["Rb", "4i", 0.1355, 0, 0.3551], ["Pb", "4i", 0.4057, 0, 0.7897], ["Br", "2b", 0, 0.5, 0], ["Br", "4i", 0.2737, 0, 0.5871], ["Br", "8j", 0.1689, 0.2562, 0.8019]], "relaxed_in": "r²SCAN+rVV10", "starting_structure": "a calculated one from the Alexandria database"}, "values": {"refractive_index_at_long_wavelengths": 2.02, "electronic_permittivity": 4.09, "refractive_index_at_589_nm": 2.2, "refractive_index_at_589_nm_by_polarisation": {"at 6° from c": 2.1, "along b": 2.24, "nearly perpendicular to the bc plane": 2.25}, "birefringence_at_long_wavelengths": 0.085, "birefringence_at_589_nm": 0.15, "abbe_number": null, "onset_of_direct_absorption_at_1_per_μm_eV": 1.64, "onset_above_band_gap_eV": 0.0, "onset_of_direct_absorption_at_10_per_μm_eV": 2.64, "direct_absorption_at_589_nm_per_μm": 4.7, "efficiency_of_an_ideal_solar_cell_0.5_μm_thick_by_direct_absorption_percent": 25.4}, "ground_state": {"method": "r²SCAN+rVV10", "program": "dft", "energy_above_hull_meV_per_atom": 53, "magnetic_order": "none"}, "notes_on_the_results": {"notes": ["Every transition is moved up by 0.26 eV, which without the coupling would make the least direct gap 2.61 eV, as in HSE06. The coupling narrows r²SCAN's least direct gap by 0.97 eV, to 1.38 eV, which the shift makes 1.64 eV. It narrows r²SCAN's band gap by 0.97 eV, and the same change turns the 2.60 eV in HSE06 into 1.64 eV.", "The absorption at 589 nm is rough: near that height above the edge, a sum on this k-mesh without the coupling is up to 140% off the converged absorption. The absorption that is given below without the coupling is the converged one.", "Some polarisation reaches 1 per μm at 1.64 eV, and at 1.93 eV all of them do, a spread of 0.29 eV. The first polarisation lies along b and the last nearly perpendicular to the ab plane, 90° apart. In between, the strongest absorption falls back to 0.45 per μm, at 1.82 eV.", "Up to 9 eV, the mean ε₂, smoothed by 0.1 eV, has 5 peaks, of which the lowest in energy and the most prominent are 0.99 at 2.1 eV, 2.0 at 2.7 eV, 2.6 at 3.4 eV and 4.0 at 4.6 eV.", "Light of 589 nm lies above the direct gap, so the index there is the real part of a complex one, which we haven't tested and which can change fast with the wavelength. The mean index rises by 0.1533 from 656 to 486 nm, for an Abbe number of 7.8, which doesn't count, since the crystal absorbs at or near those wavelengths.", "Sunlight (AM1.5G) offers 24.5 mA/cm² above the band gap of 1.64 eV, of which a film 500 nm thick on a mirror, with no reflection at its front, absorbs 20.7. With only the radiative loss of a perfect absorber with that gap, a film's efficiency would be 25.4%.", "Without the coupling, by the same functional and shift, absorption would reach 1 per μm at 2.61 eV, which is 0.01 eV above its band gap of 2.60 eV; the spread between polarisations would be 0.73 eV; the index at 589 nm would be 2.08; a film's efficiency would be 9.7%."]}, "run_times": {"this_property": ["r²SCAN single point (12 atoms, 24 k-points): 4 s on 4 vCPUs (AMD EPYC).", "r²SCAN single point (12 atoms, 96 k-points): 6 s on 16 vCPUs (AMD EPYC).", "r²SCAN single point with band energies (12 atoms, 24 k-points, bands at 49 k-points): 6 s on 16 vCPUs (AMD EPYC).", "r²SCAN single point with band energies (12 atoms, 24 k-points, bands at 10 k-points): 6 s on 4 vCPUs (AMD EPYC).", "HSE06 single point with band energies (12 atoms, 30 k-points, bands at 2 k-points): 14 s on 32 vCPUs (AMD EPYC).", "r²SCAN+SOC single point with band energies (12 atoms, 24 k-points, with a search for the band edges over many further k-points): 8 s on 16 vCPUs (AMD EPYC).", "r²SCAN+SOC single point with independent-particle optics (12 atoms, 64 k-points, 512-point k-mesh for the optics, 268 bands): 3.7 min on 16 vCPUs (AMD EPYC).", "r²SCAN single point with independent-particle optics (12 atoms, 64 k-points, 512-point k-mesh for the optics, 134 bands): 35 s on 16 vCPUs (AMD EPYC).", "r²SCAN single point with independent-particle optics (12 atoms, 48 k-points, 24-point k-mesh for the optics, 134 bands, k·p interpolation between the k-points): 35 s on 4 vCPUs (AMD EPYC).", "Together these used 85 vCPU-minutes."]}}